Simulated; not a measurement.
{"formula": "Ag2AuZn5", "space_group": "I4/mmm", "property": "orbital make-up of the electronic states", "method": {"name": "r²SCAN, with Löwdin's projections of the states", "program": "our DFT code", "known_error": "In our tests on 61 crystals, our DFT code and VASP agreed within 0.05 eV on a centre and 1 point on a share nine times in ten, but another choice of orbitals often changes a share by 10 to 60% of itself, and typically moves a centre by 0.1 eV, or by 0.3 for an early metal's d and 0.7 for a metal's p."}, "notes": ["Our DFT code projects the states on free atoms' orbitals, made orthogonal by Löwdin's method, and our own script averages over energy, so counts and shares are approximate.", "A shell's centre is the mean energy of the middle 80% of its filled states, over all its element's atoms, and its marks are the means around their 10% and 90% points. Its count includes its share of the bonds, so a formally empty shell has one too.", "In our tests against measurement (in arXiv:1505.05245 and arXiv:2007.11150), r²SCAN put the d states of Zn and Cd 1.6 to 3.2 eV too high.", "Energies are from the Fermi level, and states are counted down to −12 eV, or −17 for Zn 3d. A shell may have gaps between its marks, so its centre is a mean and needn't be a level. Weight in a distant band can pull a mark far out, and the centre too.", "Densities of states are of both spins, and are converged to about 5%, except beside narrow peaks and in dips. Those at the Fermi level are averaged over about 0.1 eV, so beside a steep edge they take in its tail.", "These states are calculated without spin–orbit coupling, which would split Au 5d."], "caution": "Some of these results are doubtful; see the notes after them.", "structure": {"cell": {"a": 4.088, "c": 14.54}, "sites": [["Ag", "4e", 0, 0, 0.2519], ["Au", "2a", 0, 0, 0], ["Zn", "2b", 0, 0, 0.5], ["Zn", "8g", 0, 0.5, 0.1215]], "relaxed_in": "r²SCAN", "starting_structure": "a calculated one from the Alexandria database"}, "values": {"filled_shells": {"Ag 4d": {"electrons_per_atom": 9.9, "centre_eV": -5.5, "lower_mark_eV": -6.9, "upper_mark_eV": -4.5}, "Au 5d": {"electrons_per_atom": 9.8, "centre_eV": -5.52, "lower_mark_eV": -7.6, "upper_mark_eV": -4.2}, "Zn 3d": {"electrons_per_atom": 10.0, "centre_eV": -7.97, "lower_mark_eV": -8.5, "upper_mark_eV": -7.2}}, "states_at_the_fermi_level_per_eV_per_atom": 0.23, "mean_states_per_eV_per_atom_in_ranges_from_the_fermi_level": {"−1.5 to 0 eV": 0.24, "−0.3 to 0 eV": 0.22, "0 to 0.3 eV": 0.21, "0 to 1.5 eV": 0.24}, "shares_at_the_fermi_level_percent": {"Ag 4d": 3, "Au 5d": 3, "Zn 3d": 1, "the rest": 92}, "states_at_the_fermi_level_per_eV_per_atom_of_its_element": {"Ag 4d": 0.031, "Au 5d": 0.055, "Zn 3d": 0.004}}, "ground_state": {"method": "r²SCAN", "program": "our DFT code", "energy_above_hull_meV_per_atom": 28, "magnetic_order": "none"}, "notes_on_the_results": {"notes": ["Within 1.5 eV of the Fermi level the density of states, per eV and atom and averaged over about 0.1 eV, is highest (0.33) at +1.25 eV. Within 1.5 eV of the Fermi level it is lowest (0.18) at +0.75 eV.", "The rest of the states lies in shells that aren't named, such as most elements' outer s, or in no orbital, as between the atoms. At the Fermi level it is so large that the named shells are a poor description. Most metals' empty p shells aren't projected on, so their neighbours' counts and shares take in part of that weight."]}, "run_times": {"this_property": ["Our DFT code, r²SCAN single point with density of states (8 atoms, 9×9×9 k-mesh, 17×17×17 k-mesh for the density of states): 18 s on 16 vCPUs (AMD EPYC)."]}}